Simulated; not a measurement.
{"material": "amorphous SiO₂/largely crystalline HfO₂ with an oxide layer of 50% Li and 50% Nb", "family": "dipole layers between amorphous silica and largely crystalline hafnia", "design": {"dopant": "Li", "codopant": "Nb", "share": 50}, "added_cations_1e14_per_cm2": {"Li": 3.63, "Nb": 3.63}, "method": "Learned potentials made this structure. NEP89 quenched the two films, and PET-MAD relaxed them, and then, with every mass set to 25 u, melted the middle of the stack at 5000 K, held it at 3200 K for 4.5 ps, cooled it to 1400 K in 9 ps and then to 100 K, and relaxed it. r²SCAN at 500 eV (PAW, Γ point, dipole correction) then relaxed it for up to 12 steps, towards 0.12 eV/Å. Atoms tagged 0 stayed where the potentials put them, and those tagged 2 moved as one body. The undoped stacks' and crystalline oxides' values were calculated beforehand in the DFT code, with the same PAW files. A threshold shift is the vacuum step of a blank, which is the same stack with a layer of HfO₂, less this stack's.", "check_against_measurements": "This method missed its check: for six elements, differences between mean shifts were 0.32 V off, where 0.25 was allowed and predicting no change gives 0.44. That supports a large change's direction, and not its size. The other quantities are unchecked. No measured shift was compared for Li. No measured shift was compared for Nb.", "limits": "There is no silicon channel, gate metal or fixed charge, and the layer was put at the interface by hand. The potentials have no explicit long-range electrostatics. PET-MAD's energies favour large dipoles more than r²SCAN's do, so it probably exaggerates differences between layers. The slab's free faces can set its gap. The melt's height is fixed by an assumed volume for each oxide, which the added thickness mostly repeats.", "note": "This is one small glass. Its step scatters from glass to glass by 0.6 to 1.2 V, depending on the layer, so only the mean of many is a prediction. A state's shares are as the DFT code divides it among the atoms, and another division would give other shares.", "zero_of_the_shifts": "The blank only adds HfO₂ to HfO₂, which should shift nothing, yet its vacuum step lies 0.26 ± 0.05 V from that of the stack with no layer, for an unknown cause. So the zero of these shifts is unsure by about that much, and those from the blank were mostly more negative than the measured ones.", "threshold_shift_of_all_cells_V": {"mean": -0.575, "standard_error": 0.079, "cells": 125, "mean_from_the_stack_with_no_layer": -0.315}, "r2SCAN": {"vacuum_step_hafnia_less_silica_eV": -1.613, "slab_gap_eV": 3.316, "highest_filled_state_shares": {"O": 0.94, "Si": 0.01, "Hf": 0.01, "Nb": 0.02, "Li": 0.02}, "lowest_empty_state_shares": {"O": 0.31, "Si": 0.0, "Hf": 0.04, "Nb": 0.64, "Li": 0.01}, "threshold_shift_V": -0.228, "largest_force_left_eV_per_angstrom": 0.161, "dopants": {"Li": {"effective_coordination_number": 3.33, "oxygen_bond_angstrom": 2.03, "share_of_its_oxygens_on_Si": 0.17, "share_of_its_oxygens_on_Hf": 0.58}, "Nb": {"effective_coordination_number": 4.85, "oxygen_bond_angstrom": 1.934, "share_of_its_oxygens_on_Si": 0.3, "share_of_its_oxygens_on_Hf": 0.55}}, "Si_O_Si_bridges": 44, "oxygens_on_one_Si": 8, "O_O_bonds": 0}, "structure_from_the_learned_potentials": {"cell_angstrom": [10.5, 10.5, 29.0], "elements": "O Si O Si O O Si Si O Si O Si O O O O Si O O O O Si Si O O O Si O O O O O Si O O O O Si O O O O Si O O Si Si Si O O O Si O O Si O O O O O O Si Si O O O O O Si Si Si Si O Hf O O Hf O O O Hf Hf O O O Hf O Hf O Hf O O Hf O O O O Hf O O O O O Hf Hf O O Hf Hf O O Hf Hf O Hf O O Hf O O O O O O O O Hf O Hf O Hf O O O O O O Hf O O O Hf Hf Hf O O Nb O O Nb O O O O Nb O Li Li O O O Li Li Nb", "tags": "00111000011111000101011110011001010101110110101111110011011000000000001111222222211212111121222212111111212122222222212111122221112212121111211111111111111111111111", "positions_angstrom": [[10.264, 2.8, 5.608], [2.263, 7.018, 7.152], [0.945, 6.896, 12.645], [8.775, 1.339, 10.941], [4.144, 6.86, 10.957], [3.798, 2.827, 8.397], [10.419, 5.594, 7.648], [8.931, 3.667, 6.116], [3.517, 6.931, 6.149], [1.531, 8.419, 12.439], [5.291, 2.015, 10.189], [3.999, 3.024, 9.942], [6.045, 7.057, 14.687], [4.935, 10.057, 11.074], [2.628, 7.058, 8.732], [5.298, 7.05, 7.973], [6.586, 6.3, 8.565], [5.387, 5.038, 12.578], [7.691, 7.498, 8.63], [9.482, 6.58, 10.814], [1.378, 5.684, 6.969], [10.133, 3.095, 12.939], [4.189, 9.914, 12.565], [8.887, 2.626, 9.994], [10.197, 0.582, 10.742], [4.754, 1.205, 6.456], [3.985, 2.627, 6.793], [7.394, 0.547, 10.599], [1.038, 2.279, 12.911], [5.816, 10.239, 8.426], [1.142, 0.468, 6.238], [6.893, 8.126, 17.246], [9.658, 3.0, 8.678], [3.195, 0.699, 12.731], [2.437, 2.69, 6.244], [3.451, 3.182, 13.458], [10.167, 6.987, 8.424], [5.584, 6.206, 11.434], [3.92, 4.659, 9.932], [3.103, 8.669, 12.724], [7.506, 3.908, 5.33], [1.256, 8.891, 10.921], [5.834, 0.444, 10.02], [3.308, 9.922, 7.548], [10.353, 4.448, 12.069], [5.055, 7.336, 6.386], [0.244, 9.748, 10.014], [9.086, 7.467, 9.493], [6.376, 5.739, 10.074], [5.254, 9.826, 13.759], [9.331, 9.004, 9.814], [0.31, 5.889, 11.5], [1.452, 8.335, 6.644], [1.031, 9.946, 8.644], [3.075, 6.076, 9.996], [2.817, 2.563, 10.946], [5.306, 8.948, 6.162], [1.621, 5.668, 10.573], [8.918, 2.052, 12.412], [5.923, 6.235, 5.52], [10.247, 4.506, 8.83], [1.723, 9.815, 7.223], [6.281, 4.722, 6.091], [6.855, 5.044, 7.581], [4.933, 3.802, 6.163], [8.547, 2.899, 7.499], [9.44, 5.187, 6.426], [0.447, 2.175, 8.093], [0.943, 2.064, 6.523], [4.836, 10.209, 7.12], [2.601, 2.164, 12.508], [7.246, 7.141, 13.597], [0.39, 4.902, 16.206], [0.51, 9.784, 18.108], [0.546, 6.609, 23.606], [0.541, 9.051, 23.668], [9.295, 2.663, 23.245], [2.292, 6.658, 21.648], [4.041, 6.608, 23.605], [2.293, 1.41, 21.664], [2.292, 7.904, 23.237], [0.547, 4.336, 18.162], [0.577, 5.812, 19.87], [9.292, 9.383, 21.855], [5.721, 10.386, 18.449], [5.794, 2.663, 23.246], [3.897, 0.323, 20.042], [5.802, 1.609, 19.533], [9.488, 8.51, 18.52], [2.478, 6.732, 19.54], [5.789, 6.662, 21.647], [9.564, 3.494, 14.383], [0.545, 5.245, 22.13], [2.292, 4.128, 21.848], [7.543, 9.051, 23.67], [0.543, 3.807, 23.664], [7.67, 0.265, 19.938], [9.292, 7.906, 23.238], [4.108, 2.802, 19.575], [2.238, 3.134, 17.915], [7.519, 5.477, 20.006], [7.739, 4.64, 16.169], [2.268, 0.442, 17.968], [5.84, 6.772, 19.537], [4.043, 10.497, 22.146], [0.506, 0.318, 19.962], [9.295, 6.658, 21.651], [9.084, 6.88, 19.578], [7.544, 10.499, 22.148], [5.794, 4.133, 21.851], [7.544, 1.365, 23.623], [2.293, 2.66, 23.246], [0.543, 10.497, 22.146], [9.296, 4.129, 21.846], [7.546, 5.245, 22.127], [0.546, 1.364, 23.622], [4.041, 9.049, 23.666], [9.299, 1.728, 19.531], [4.044, 1.363, 23.621], [9.246, 0.44, 17.882], [4.06, 5.448, 19.988], [9.209, 0.408, 14.837], [7.535, 2.799, 19.722], [5.794, 9.387, 21.858], [7.546, 3.808, 23.66], [5.793, 1.414, 21.664], [5.792, 7.905, 23.237], [0.543, 9.302, 13.377], [5.942, 8.926, 15.462], [4.232, 7.959, 19.423], [4.043, 5.244, 22.129], [2.292, 9.383, 21.855], [7.089, 10.445, 16.373], [9.294, 1.41, 21.665], [1.903, 8.404, 18.596], [7.541, 6.61, 23.601], [2.438, 5.621, 17.916], [2.283, 1.785, 19.525], [0.522, 2.911, 19.775], [5.894, 2.797, 17.763], [4.042, 3.806, 23.662], [7.529, 4.219, 18.19], [3.78, 9.583, 18.3], [4.07, 4.184, 17.992], [8.263, 5.881, 13.658], [9.197, 5.575, 18.122], [4.985, 3.982, 14.205], [4.345, 4.333, 15.897], [5.794, 5.416, 18.069], [9.211, 5.29, 15.304], [9.724, 7.145, 15.442], [0.485, 9.29, 16.183], [6.164, 2.649, 14.455], [4.276, 9.076, 16.477], [7.579, 9.621, 18.116], [6.568, 7.305, 12.114], [7.908, 1.699, 14.012], [9.364, 1.645, 16.347], [7.36, 8.066, 19.704], [9.346, 3.038, 17.848], [7.972, 8.57, 14.025], [0.954, 6.802, 16.235], [6.147, 1.695, 16.216], [9.763, 9.194, 14.741]]}, "structure_after_r2SCAN": {"cell_angstrom": [10.5, 10.5, 29.0], "elements": "O Si O Si O O Si Si O Si O Si O O O O Si O O O O Si Si O O O Si O O O O O Si O O O O Si O O O O Si O O Si Si Si O O O Si O O Si O O O O O O Si Si O O O O O Si Si Si Si O Hf O O Hf O O O Hf Hf O O O Hf O Hf O Hf O O Hf O O O O Hf O O O O O Hf Hf O O Hf Hf O O Hf Hf O Hf O O Hf O O O O O O O O Hf O Hf O Hf O O O O O O Hf O O O Hf Hf Hf O O Nb O O Nb O O O O Nb O Li Li O O O Li Li Nb", "tags": "00111000011111000101011110011001010101110110101111110011011000000000001111222222211212111121222212111111212122222222212111122221112212121111211111111111111111111111", "positions_angstrom": [[10.264, 2.8, 5.608], [2.263, 7.018, 7.152], [0.853, 7.054, 12.711], [8.728, 1.406, 10.962], [4.114, 6.902, 10.945], [3.798, 2.827, 8.397], [10.419, 5.594, 7.648], [8.931, 3.667, 6.116], [3.517, 6.931, 6.149], [1.48, 8.556, 12.45], [5.218, 2.045, 10.228], [3.915, 3.036, 9.946], [6.321, 7.494, 14.586], [4.854, 10.11, 11.044], [2.628, 7.058, 8.732], [5.298, 7.05, 7.973], [6.586, 6.3, 8.565], [5.429, 5.185, 12.591], [7.691, 7.498, 8.63], [9.456, 6.689, 10.82], [1.378, 5.684, 6.969], [10.021, 3.245, 12.99], [4.101, 10.033, 12.523], [8.857, 2.658, 9.98], [10.142, 0.623, 10.764], [4.754, 1.205, 6.456], [3.985, 2.627, 6.793], [7.339, 0.614, 10.626], [0.928, 2.405, 12.939], [5.816, 10.239, 8.426], [1.142, 0.468, 6.238], [6.245, 8.527, 17.478], [9.658, 3.0, 8.678], [3.069, 0.784, 12.7], [2.437, 2.69, 6.244], [3.379, 3.301, 13.311], [10.167, 6.987, 8.424], [5.571, 6.303, 11.394], [3.832, 4.668, 9.967], [3.07, 8.749, 12.707], [7.506, 3.908, 5.33], [1.198, 8.94, 10.913], [5.79, 0.485, 10.019], [3.308, 9.922, 7.548], [10.291, 4.569, 12.088], [5.055, 7.336, 6.386], [0.203, 9.808, 9.998], [9.087, 7.518, 9.466], [6.342, 5.739, 10.066], [5.191, 10.03, 13.706], [9.302, 9.071, 9.725], [0.256, 6.017, 11.56], [1.452, 8.335, 6.644], [1.031, 9.946, 8.644], [3.03, 6.107, 10.023], [2.671, 2.566, 10.875], [5.306, 8.948, 6.162], [1.581, 5.793, 10.655], [8.827, 2.188, 12.407], [5.923, 6.235, 5.52], [10.247, 4.506, 8.83], [1.723, 9.815, 7.223], [6.281, 4.722, 6.091], [6.855, 5.044, 7.581], [4.933, 3.802, 6.163], [8.547, 2.899, 7.499], [9.44, 5.187, 6.426], [0.447, 2.175, 8.093], [0.943, 2.064, 6.523], [4.836, 10.209, 7.12], [2.466, 2.247, 12.458], [7.362, 7.53, 13.334], [0.269, 5.479, 15.928], [0.307, 10.364, 17.776], [0.353, 7.235, 23.32], [0.348, 9.676, 23.381], [9.102, 3.288, 22.958], [2.099, 7.284, 21.361], [3.848, 7.233, 23.318], [2.1, 2.036, 21.377], [2.099, 8.53, 22.95], [0.396, 4.924, 17.89], [0.364, 6.404, 19.581], [9.099, 10.009, 21.568], [5.494, 11.152, 17.909], [5.602, 3.288, 22.959], [3.749, 0.926, 19.744], [5.568, 2.208, 19.234], [9.236, 9.051, 18.199], [2.302, 7.351, 19.28], [5.596, 7.288, 21.36], [9.452, 3.729, 14.41], [0.352, 5.871, 21.843], [2.1, 4.754, 21.562], [7.351, 9.676, 23.383], [0.35, 4.433, 23.377], [7.376, 0.812, 19.636], [9.1, 8.532, 22.951], [3.885, 3.41, 19.317], [2.036, 3.702, 17.637], [7.346, 6.088, 19.686], [7.48, 5.03, 15.887], [2.053, 1.016, 17.663], [5.663, 7.416, 19.18], [3.85, 11.123, 21.859], [0.314, 0.921, 19.68], [9.103, 7.284, 21.364], [8.939, 7.389, 19.28], [7.351, 11.124, 21.861], [5.602, 4.759, 21.564], [7.351, 1.991, 23.336], [2.1, 3.286, 22.959], [0.35, 11.123, 21.86], [9.104, 4.754, 21.56], [7.353, 5.87, 21.84], [0.353, 1.989, 23.336], [3.848, 9.675, 23.379], [9.143, 2.334, 19.236], [3.851, 1.989, 23.334], [9.038, 0.999, 17.658], [3.892, 6.077, 19.698], [9.18, 0.798, 14.744], [7.36, 3.352, 19.444], [5.601, 10.013, 21.572], [7.354, 4.433, 23.374], [5.601, 2.04, 21.377], [5.599, 8.531, 22.95], [0.585, 9.565, 13.341], [5.691, 9.146, 15.455], [4.014, 8.589, 19.22], [3.85, 5.87, 21.842], [2.099, 10.009, 21.568], [7.148, 10.381, 16.144], [9.101, 2.035, 21.378], [1.659, 9.058, 18.501], [7.348, 7.236, 23.314], [2.243, 6.22, 17.66], [2.074, 2.363, 19.238], [0.343, 3.516, 19.518], [5.696, 3.376, 17.526], [3.849, 4.432, 23.375], [7.302, 4.756, 17.908], [3.573, 10.159, 18.034], [3.871, 4.771, 17.742], [8.348, 6.22, 13.421], [8.994, 6.141, 17.748], [4.885, 4.096, 14.102], [4.167, 4.743, 15.658], [5.591, 5.955, 17.795], [9.02, 5.762, 15.186], [9.301, 7.644, 15.381], [0.421, 9.494, 16.023], [5.998, 2.73, 14.488], [3.919, 9.408, 16.27], [7.427, 10.048, 18.074], [6.502, 7.502, 11.956], [7.631, 1.734, 13.902], [9.333, 2.426, 15.925], [7.283, 8.678, 19.617], [9.208, 3.616, 17.58], [8.202, 8.932, 13.387], [0.719, 7.46, 16.01], [5.955, 1.87, 16.268], [9.646, 9.578, 14.551]]}, "run_times": ["melt and quench of 2 cells with the learned potential PET-MAD, 64 runs (164 atoms): 2,127 to 5,883 s each on 4 vCPUs (AMD EPYC, Intel Xeon).", "r²SCAN relaxation, 125 runs (164 atoms): 100 to 627 s each on 16 vCPUs (AMD EPYC, Intel Xeon).", "HSE06 single point, 4 runs (164 atoms): 667 to 823 s each on 16 vCPUs (AMD EPYC, Intel Xeon)."]}